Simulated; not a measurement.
{"formula": "Rb2NaMn3F12", "space_group": "P-1", "property": "Bader charges", "method": {"name": "r²SCAN+U (U = 1.7 eV on Mn), with Bader's analysis of the density", "program": "our DFT code", "known_error": "In our tests on over 100 crystals, our DFT code's and VASP's mean charges of an element differed by 0.01 e in the median, and by about 0.3 e at most, in perchlorates, where our DFT code's match a calculation with all the electrons."}, "notes": ["A Bader charge is not an oxidation state: in a salt it's usually smaller, and in an alloy it also counts how the atoms share the space.", "Our own script averages the atoms' charges, and gives any maximum of the density on a bond between two like atoms of a non-metal or metalloid to those atoms.", "The remaining notes are on the crystal's structure and ground state.", "In our tests on five chlorides and bromides, the gap in r²SCAN with a U was up to 1.5 eV too narrow. We have tested no fluoride, whose gap may be several eV too narrow.", "r²SCAN+U can choose the wrong magnetic order, or give one to a crystal that really has none."], "caution": "The crystal's structure or ground state is in some doubt; see the notes after the results.", "values": {"mean_charges_e": {"Rb": 0.93, "Na": 0.91, "Mn": 2.04, "F": -0.74}, "mean_basin_volumes_Å3": {"Rb": 27.0, "Na": 8.1, "Mn": 7.6, "F": 15.1}}, "structure": {"cell": {"a": 7.113, "b": 7.503, "c": 10.136, "alpha": 90.03, "beta": 94.07, "gamma": 90.89}, "sites": [["Rb", "2i", 0.0155, 0.2529, 0.3931], ["Rb", "2i", 0.4721, 0.2699, 0.1389], ["Na", "2i", 0.2108, 0.7697, 0.2544], ["Mn", "1a", 0, 0, 0], ["Mn", "1c", 0, 0.5, 0], ["Mn", "1f", 0.5, 0, 0.5], ["Mn", "1h", 0.5, 0.5, 0.5], ["Mn", "2i", 0.3119, 0.2535, 0.7844], ["F", "2i", 0.0875, 0.7684, 0.0176], ["F", "2i", 0.0887, 0.2201, 0.6871], ["F", "2i", 0.1163, 0.4659, 0.1648], ["F", "2i", 0.1294, 0.0531, 0.1594], ["F", "2i", 0.2253, 0.4459, 0.9227], ["F", "2i", 0.2536, 0.0691, 0.902], ["F", "2i", 0.2494, 0.9504, 0.4608], ["F", "2i", 0.2713, 0.5723, 0.4274], ["F", "2i", 0.3663, 0.4491, 0.6758], ["F", "2i", 0.4554, 0.0595, 0.6748], ["F", "2i", 0.4434, 0.2675, 0.4338], ["F", "2i", 0.4569, 0.7134, 0.1282]], "relaxed_in": "r²SCAN+U (U = 1.7 eV on Mn)", "starting_structure": "a calculated one from the Materials Project"}, "ground_state": {"method": "r²SCAN+U", "program": "our DFT code", "energy_above_hull_meV_per_atom": 0, "magnetic_order": "ferromagnetic", "kind_of_order_is_decided_in_this_method": false}, "notes_on_the_results": {"notes": ["The remaining notes are on the crystal's structure and ground state.", "The magnetic order is undecided, since the lowest states are too close to rank with confidence."]}, "run_times": {"this_property": ["Our DFT code, r²SCAN+U single point with Bader charges (36 atoms, 72 k-points, spin-polarised): 1.8 min on 16 vCPUs (AMD EPYC)."]}}